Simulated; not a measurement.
{"formula": "CaAuSi2", "space_group": "P2_1/m", "property": "optical response and colour of a metal", "method": {"name": "r²SCAN", "program": "dft", "known_error": "In our tests on 21 metals, its reflectance near 633 nm missed the measured one by 4 percentage points in the median, but by 19 to 28 in copper, TiN and AuAl₂, and in an earlier test by 38 in VN."}, "notes": ["The spectrum is that of independent particles, without local fields or spin–orbit coupling. The free electrons' damping isn't calculated, but taken as 0.1 eV. The transitions between bands are smeared by 0.1 eV, and their lifetimes, which would smooth peaks and dips, are left out.", "A reflectance is a flat surface's at normal incidence, and the colour is that of its mirror reflection in daylight. They and ε are means over polarisations. The film is free-standing and has that mean ε, and the sunlight is AM1.5G. The sphere is far smaller than the wavelength, and a value for a range is a mean over photon energy.", "r²SCAN puts the filled d bands of Au too high, so any transitions from them begin too low, in a true metal by some tenths of an eV.", "The lowest plasmon is taken as the first energy at which ε₁ rises through zero with an ε₂ under 2, or under 5 if that zero is sharp. The strongest peak of energy loss can lie far higher. Over 8 eV ε₁ often grazes zero, so the plasmon can be many eV wide, and another zero could have counted. Its energy hasn't been tested against measurement."], "structure": {"cell": {"a": 4.35, "b": 3.879, "c": 9.406, "beta": 99.13}, "sites": [["Ca", "2e", 0.063, 0.25, 0.1947], ["Au", "2e", 0.4153, 0.25, 0.6696], ["Si", "2e", 0.4647, 0.25, 0.9306], ["Si", "2e", 0.8308, 0.25, 0.5131]], "relaxed_in": "r²SCAN", "starting_structure": "a calculated one from the Alexandria database"}, "values": {"unscreened_plasma_energy_of_free_electrons_eV": 3.57, "least_unscreened_plasma_energy_over_polarisations_eV": 2.06, "polarisation_of_plasmon_and_onset": "in the direction in which the crystal conducts best", "lowest_plasmon_eV": 13.92, "interband_onset_eV": null, "reflectance_percent": {"450 nm": 50, "550 nm": 49, "633 nm": 48, "650 nm": 48}, "permittivity_at_633_nm": {"ε1": 12, "ε2": 20}, "interband_ε2": {"0.5 eV": 5.6, "0.75 eV": 5.2, "1 eV": 11, "1.25 eV": 17, "1.5 eV": 16, "2 eV": 20, "3 eV": 19, "5 eV": 6.9}, "colour_CIELAB": {"L*": 76, "a*": 0, "b*": -1, "C*": 1}, "sunlight_absorbed_by_an_opaque_piece_percent": 51, "daylight_through_a_10_nm_film_percent": 21, "width_of_hyperbolic_range_eV": 0.47, "absorption_of_a_small_sphere_in_water_um2_per_um3": {"400 to 700 nm": 11, "700 to 1350 nm": 5.0}, "mean_interband_ε2_from_800_to_2500_nm": 11}, "ground_state": {"method": "r²SCAN", "program": "dft", "energy_above_hull_meV_per_atom": 62, "magnetic_order": "none"}, "notes_on_the_results": {"notes": ["The free electrons' plasma energy is 3.57 eV (5.0 along b, 3.0 at 6° from a and 2.1 nearly perpendicular to the ab plane). The plasmon is given for light polarised in the direction in which the crystal conducts best. That polarisation's ε₁ first rises through zero at 1.09 eV, but with an ε₂ of 7.3 that is too damped to count as a plasmon. The lowest zero that is sharp, or has little loss, is the plasmon at 13.92 eV.", "Up to 8 eV, the mean ε₂ of the transitions between bands has a local peak of 20 at 2.2 eV. For light polarised in the direction in which the crystal conducts best, the ε₂ of the transitions between bands is already over 1 at 0.3 eV, the lowest energy that is looked at, so no onset is given. A clear window, in which it stays under 1 just above the plasmon, is looked for only where the plasmon lies under 5 eV.", "At 633 nm, depending on the polarisation, the reflectance runs from 45 to 53%, a contrast of 7 points by the unrounded values.", "Between 0.5 and 5 eV, a small sphere of it in water absorbs with its most prominent peak at 1.03 eV, where its cross-section for each volume is 6.4 μm² per μm³ and ε is −3.3 + 7.0i for the polarisation that absorbs most. By 5 eV that cross-section has risen further, to 76. The sphere's plasmon needs ε₁ near −3.5 and a small ε₂.", "From 0.49 eV to 0.96 eV the crystal is hyperbolic: ε₁ is negative for one polarisation and positive for another, and in both larger in size than ε₂. The loss matters least at 0.68 eV, where ε is −36 + 11i along b and 25 + 8.2i perpendicular to the ab plane. Its lower end is set by the positive ε₁, and just beyond it ε is 9.9 + 11i nearly perpendicular to the ab plane. Its upper end is set by the negative ε₁, and just beyond it ε is −6.9 + 7.0i along b."]}, "run_times": {"this_property": ["r²SCAN single point with independent-particle optics (8 atoms, 384 k-points, 192-point k-mesh for the optics, 94 bands, k·p interpolation between the k-points): 65 s on 4 vCPUs (AMD EPYC)."]}}